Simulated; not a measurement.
{"reaction": "ZnMe(iPr) → ZnMe + iPr", "what": "Loss of iPr from isopropyl(methyl)zinc as a radical, in the gas", "ligands": {"Me": "methyl", "iPr": "isopropyl"}, "about": "Each species is calculated as one uncharged molecule in vacuum, in its lowest form found, whatever its form in a real solid, liquid or vapour. Molecules are chosen to fill series, and some have never been made.", "series": ["Loss of iPr from MMe(iPr) as a radical, in the gas", "Loss of X from ZnMeX as a radical, in the gas", "Loss of iPr from Zn(iPr)Z as a radical, in the gas"], "method": {"program": "The DFT code, in Gaussian basis sets, with all electrons and scalar relativity (X2C).", "structures": "Shapes, conformers and spins were searched with the learned potential OrbMol-v2. The lowest few of each spin were then relaxed in PBE0-D3(BJ), which also gave the harmonic vibrations. That used x2c-TZVPPall on C and H, and the energies' basis on other atoms.", "energies": "Single points on those structures, each with a search for lower electronic states, in x2c-TZVPPall (quadruple zeta from K on) with added diffuse functions, and with no counterpoise correction. Open shells are unrestricted, and so is a singlet where that lowers it. Each species has the spin that is lowest in ωB97M-V, which is the main method. ωB97M(2) is a double hybrid.", "CCSD(T)": "On restricted Hartree–Fock orbitals, in x2c-TZVPPall, plus MP2's change on going to x2c-QZVPPall with added diffuse functions. Hf to Hg instead have cc-pwCVTZ-PP and cc-pwCVQZ-PP, with core potentials. The valence is correlated, with any shells just under it, and the rest is frozen. It isn't extrapolated to a complete basis.", "thermal_terms": "An ideal gas at 1 bar, of rigid rotors with PBE0-D3(BJ)'s unscaled harmonic vibrations. The entropy of modes under about 100 cm⁻¹ is damped by Grimme's formula. Only one conformer counts, so entropies and free energies of floppy molecules are rough. All the methods share these terms, and the spin–orbit shift.", "charges_and_bond_orders": "Intrinsic charges and spin populations come from the DFT code's own form of intrinsic atomic orbitals, and bond orders are Wiberg–Mayer indices in similar orbitals.", "spin_orbit_coupling": "Only degenerate radicals' first-order lowering is counted, from their PBE0 orbitals, or for a free atom from the DFT code's built-in PBE atom."}, "check_against_measurements": "Bonds like this one missed the check: ωB97M-V puts the first bonds of ZnEt2, CdMe2 and HgMe2 15 to 26% over their measured values, and CCSD(T) is high too. On 36 measured main-group bond enthalpies (nearly all to H, halogens or alkyls, and none of them to Ga or In), ωB97M-V is off by a mean of 10 kJ/mol (3.1%), and passes the marks that were set beforehand.", "check_of_the_search": "Of 139 random reactions that were searched again, with 2.5 times the effort and other random starts, 0 of 263 species and 2 of 32 saddles came out over 4 kJ/mol lower. The largest fall in a barrier was 41 kJ/mol (13%). The reaction enthalpies moved by a mean of 0.1 kJ/mol (0.04%). That leaves out 1 whose repeat hadn't ended.", "products_less_reactants": {"enthalpy_at_298_K_kJ_per_mol": {"ωB97M-V": 259.9, "PBE0-D3(BJ)": 244.2, "r²SCAN-D4": 235.6, "ωB97M(2)": 269.7, "CCSD(T)": 279.7}, "agreement": "The 5 values agree on its sign. They span 44 kJ/mol, or 17% of ωB97M-V's.", "its_parts_kJ_per_mol": {"ωB97M-V electronic energy": 271.9, "spin–orbit shift": 0.0, "PBE0-D3(BJ) zero-point energy": -14.7, "heating to 298 K": 2.8}, "PBE0-D3(BJ)_entropy_at_298_K_J_per_mol_K": 168, "ωB97M-V_Gibbs_energy_at_1_bar_kJ_per_mol": {"298 K": 210, "500 K": 175, "700 K": 140}, "D3(BJ)_dispersion's_part_of_PBE0's_value_kJ_per_mol": 7.6}, "the_broken_bond_in_PBE0-D3(BJ)": {"ligand": "iPr", "distances_Å": {"Zn–C": 1.952}, "bond_order": 0.53, "relaxed_force_constant_N_per_m": 209, "ligand's_intrinsic_charge_e": -0.56, "ligand's_Bader_charge_e": -0.39, "electronic_energy_to_part_the_unrelaxed_fragments_kJ_per_mol": 300, "their_relaxation_afterwards_kJ_per_mol": {"the rest": -3, "the ligand": -40}}, "ceilings_on_the_rate": {"method": "A rough ceiling, as no path was searched: the equilibrium constant, times the rate at which the two products would rejoin if every collision of hard spheres 5 Å across did so, and at most kT/h. A barrier to rejoining, a change of spin or the need to line up makes the real rate lower, perhaps by powers of ten. It's the forward rate alone, in the high-pressure limit, so a small molecule at a reactor's pressure can be far slower, and a surface far faster. The rates aren't checked against measurements, and an error of 10 kJ/mol changes one 8-fold at 300 °C. The methods share their entropies, whose error can be tenfold too, and isn't in the spread.", "200 °C": {"log10_of_the_rate_per_s": {"ωB97M-V": -9.9, "PBE0-D3(BJ)": -8.2, "r²SCAN-D4": -7.3, "ωB97M(2)": -11.0, "CCSD(T)": -12.1}, "spread_across_methods_in_powers_of_ten": 4.9, "in_ωB97M-V": {"set_by": "the products' parting", "ΔH_kJ_per_mol": 259, "log10_of_the_prefactor_of_exp(−ΔH/RT)_per_s": 18.6}}, "300 °C": {"log10_of_the_rate_per_s": {"ωB97M-V": -4.9, "PBE0-D3(BJ)": -3.5, "r²SCAN-D4": -2.7, "ωB97M(2)": -5.8, "CCSD(T)": -6.8}, "spread_across_methods_in_powers_of_ten": 4.0, "in_ωB97M-V": {"set_by": "the products' parting", "ΔH_kJ_per_mol": 258, "log10_of_the_prefactor_of_exp(−ΔH/RT)_per_s": 18.6}}, "400 °C": {"log10_of_the_rate_per_s": {"ωB97M-V": -1.4, "PBE0-D3(BJ)": -0.2, "r²SCAN-D4": 0.5, "ωB97M(2)": -2.2, "CCSD(T)": -3.0}, "spread_across_methods_in_powers_of_ten": 3.4, "in_ωB97M-V": {"set_by": "the products' parting", "ΔH_kJ_per_mol": 257, "log10_of_the_prefactor_of_exp(−ΔH/RT)_per_s": 18.5}}}, "species": [{"species": "ZnMe(iPr)", "name": "isopropyl(methyl)zinc", "formula": "C4H10Zn", "spin": "singlet", "starts_relaxed": {"by the learned potential": 24, "by DFT, until clearly higher": 1}, "in_PBE0-D3(BJ)": {"bonds_to_the_centre": [{"ligand": "Me", "count": 1, "distances_Å": {"Zn–C": 1.93}, "bond_order": 0.55, "relaxed_force_constant_N_per_m": 225, "ligand's_intrinsic_charge_e": -0.59}, {"ligand": "iPr", "count": 1, "distances_Å": {"Zn–C": 1.952}, "bond_order": 0.53, "relaxed_force_constant_N_per_m": 209, "ligand's_intrinsic_charge_e": -0.56}], "angles_degrees": {"C–Zn–C": [180]}, "centre's_charge_e": {"intrinsic": 1.15, "Bader": 0.8}, "dipole_moment_D": 0.17, "highest_filled_level_eV": -6.54, "orbital_gap_eV": 6.22, "zero_point_energy_kJ_per_mol": 335.4, "entropy_at_298_K_J_per_mol_K": 373, "strongest_harmonic_infrared_bands_[cm⁻¹,km/mol]": [[592, 42], [667, 46], [3003, 125], [3068, 69], [3099, 67]], "atoms_Å": "Zn 0.000 0.000 0.000; C 1.453 1.141 0.558; H 1.082 2.027 1.081; H 2.038 1.482 -0.300; H 2.130 0.615 1.235; C -1.082 -2.040 -1.752; C -1.465 -1.159 -0.565; C -2.005 -2.010 0.583; H -0.267 -2.726 -1.501; H -0.759 -1.457 -2.618; H -1.928 -2.660 -2.074; H -2.269 -0.488 -0.891; H -2.357 -1.405 1.423; H -1.246 -2.694 0.972; H -2.848 -2.630 0.253"}}, {"species": "ZnMe", "name": "methylzinc", "formula": "CH3Zn", "spin": "doublet", "⟨S²⟩_in_ωB97M-V": 0.756, "starts_relaxed": {"by the learned potential": 16, "by DFT, until clearly higher": 3}, "in_PBE0-D3(BJ)": {"bonds_to_the_centre": [{"ligand": "Me", "count": 1, "distances_Å": {"Zn–C": 2.005}, "bond_order": 0.64, "relaxed_force_constant_N_per_m": 138, "ligand's_intrinsic_charge_e": -0.57}], "centre's_charge_e": {"intrinsic": 0.57, "Bader": 0.32}, "centre's_intrinsic_spin_population": 0.57, "dipole_moment_D": 0.25, "highest_filled_level_eV": -5.12, "orbital_gap_eV": 2.98, "zero_point_energy_kJ_per_mol": 89.6, "entropy_at_298_K_J_per_mol_K": 254, "strongest_harmonic_infrared_bands_[cm⁻¹,km/mol]": [[452, 9], [1099, 5], [1432, 8], [3048, 14], [3156, 14]], "atoms_Å": "Zn 0.000 0.000 0.000; C -0.576 1.167 -1.526; H -1.552 1.592 -1.293; H -0.636 0.559 -2.429; H 0.159 1.962 -1.656"}}, {"species": "iPr", "name": "isopropyl radical", "formula": "C3H7", "smiles": "C[CH]C", "spin": "doublet", "⟨S²⟩_in_ωB97M-V": 0.754}], "run_times": ["search over shapes, conformers and spins, with the learned potential OrbMol-v2, 3 runs (5 to 15 atoms): 12 to 54 s each on 4 vCPUs (AMD EPYC, Intel Xeon).", "PBE0-D3(BJ) relaxations and vibrations, in the DFT code, 3 runs (5 to 15 atoms): 15 to 137 s each on 4 vCPUs (AMD EPYC).", "single points in four functionals, with PBE0's charges and bond orders, in the DFT code, 3 runs (5 to 15 atoms): 28 to 137 s each on 4 vCPUs (AMD EPYC).", "CCSD(T) in a triple-zeta basis, and MP2 in a quadruple-zeta one, in the DFT code (15 atoms): 105 s on 16 vCPUs (AMD EPYC).", "CCSD(T) in a triple-zeta basis, and MP2 in a quadruple-zeta one, in the DFT code (5 atoms): 20 s on 4 vCPUs (AMD EPYC).", "CCSD(T) in a triple-zeta basis, and MP2 in a quadruple-zeta one, in the DFT code (10 atoms): 24 s on 8 vCPUs (AMD EPYC).", "PBE0-D3(BJ) single points of the two unrelaxed fragments, in the DFT code (5 atoms): 7 s on 4 vCPUs (AMD EPYC)."]}